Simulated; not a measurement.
{"formula": "CaMg2WN4", "space_group": "Pmn2_1", "property": "Seebeck coefficient against doping and temperature", "of": {"carriers": "holes"}, "method": {"name": "Boltzmann equation at a constant relaxation time, on HSE06's bands with spin–orbit coupling, as our own script fitted them to its levels and r²SCAN's", "program": "The DFT code and BoltzTraP2 26.3.1", "known_error": "In our only tests with gaps over 1 eV in r²SCAN, on three oxides and TiCoSb, whose gaps reach 2.2 eV, it fell short of all 14 measured coefficients, typically by a third."}, "notes": ["BoltzTraP2 interpolated the bands from 241 k-points that symmetry leaves distinct, and misses further points near the edges by about 2 meV.", "Each mass is that of one parabolic band with as many holes and the same conductivity or Seebeck coefficient.", "The values without an axis are for grains of all orientations side by side.", "While one sign of carrier conducts, the coefficient depends on how the relaxation time changes with energy, and not on its length. The second set of values has scattering in proportion to the density of states, which in doped crystals missed measurements by more, nearly always falling short, and sometimes had the wrong sign.", "Doping only moves the Fermi level in the static crystal's bands, which is crude at 10²¹ per cm³. Phonon drag and polarons are left out, and whether the crystal can be so doped or so heated isn't calculated.", "The remaining notes are on the crystal's structure and ground state.", "The gap in r²SCAN is typically 20 to 30% too narrow, by our tests."], "caution": "Some of these results are doubtful; see the notes after them.", "values": {"net_doping_per_cm3": [1e+18, 1e+19, 1e+20, 1e+21], "seebeck_coefficient_microvolt_per_K": {"300 K": [719, 522, 332, 172], "600 K": [827, 628, 431, 238], "900 K": [863, 665, 467, 269]}, "seebeck_coefficient_with_scattering_by_density_of_states_microvolt_per_K": {"300 K": [570, 373, 188, 74], "600 K": [727, 529, 334, 163], "900 K": [805, 607, 410, 222]}, "seebeck_coefficient_by_axis_microvolt_per_K": {"a": {"300 K": [741, 544, 354, 188], "600 K": [838, 639, 441, 246], "900 K": [866, 668, 470, 271]}, "b": {"300 K": [685, 488, 297, 142], "600 K": [801, 603, 406, 217], "900 K": [846, 648, 449, 254]}, "c": {"300 K": [746, 549, 356, 184], "600 K": [839, 641, 443, 248], "900 K": [876, 678, 480, 282]}}, "conductivity_over_relaxation_time_1e18_per_ohm_m_s": {"300 K": [0.0093, 0.093, 0.9, 8.0], "600 K": [0.0069, 0.069, 0.68, 6.5], "900 K": [0.0056, 0.056, 0.56, 5.4]}, "conductivity_over_relaxation_time_by_axis_1e18_per_ohm_m_s": {"a": {"300 K": [0.01, 0.1, 1.0, 10], "600 K": [0.0089, 0.089, 0.89, 8.7], "900 K": [0.0075, 0.075, 0.74, 7.2]}, "b": {"300 K": [0.011, 0.11, 1.1, 8.0], "600 K": [0.0065, 0.065, 0.64, 5.8], "900 K": [0.0048, 0.048, 0.47, 4.5]}, "c": {"300 K": [0.0061, 0.061, 0.61, 6.0], "600 K": [0.0053, 0.052, 0.52, 5.1], "900 K": [0.0045, 0.045, 0.45, 4.4]}}, "fermi_level_below_the_valence_band_top_eV": {"300 K": [-0.14, -0.08, -0.01, 0.06], "600 K": [-0.36, -0.24, -0.12, 0.01], "900 K": [-0.6, -0.42, -0.24, -0.06]}, "conductivity_mass_in_electron_masses": {"300 K": [3.0, 3.0, 3.1, 3.5], "600 K": [4.1, 4.1, 4.1, 4.3], "900 K": [5.0, 5.0, 5.1, 5.3]}, "seebeck_mass_in_electron_masses": {"300 K": [5.8, 5.8, 6.1, 7.5], "600 K": [6.6, 6.6, 6.6, 6.6], "900 K": [5.8, 5.8, 5.8, 5.7]}, "highest_power_factor_over_relaxation_time_1e10_W_per_m_K2_s": {"300 K": 24, "600 K": 37, "900 K": 39}, "doping_at_that_power_factor_per_cm3": {"300 K": 1e+21, "600 K": 1e+21, "900 K": 1e+21}, "seebeck_coefficient_at_that_power_factor_microvolt_per_K": {"300 K": 172, "600 K": 238, "900 K": 269}, "gap_of_these_bands_eV": 4.39}, "structure": {"cell": {"a": 7.197, "b": 5.845, "c": 5.335}, "sites": [["Ca", "2a", 0, 0.1694, 0], ["Mg", "4b", 0.2469, 0.3308, 0.4832], ["W", "2a", 0, 0.8134, 0.474], ["N", "2a", 0, 0.1323, 0.5401], ["N", "2a", 0, 0.7845, 0.1272], ["N", "4b", 0.2122, 0.6686, 0.5949]], "relaxed_in": "r²SCAN", "starting_structure": "a calculated one from the Alexandria database"}, "ground_state": {"method": "r²SCAN", "program": "dft", "energy_above_hull_meV_per_atom": 1, "magnetic_order": "none"}, "notes_on_the_results": {"notes": ["The bands are r²SCAN's, corrected by a fit to HSE06's own levels at 50 k-points. Near the edges the fit misses a point that is left out of it by about 6 meV, on average.", "The bands have a gap of 4.39 eV, against a gap of 3.76 eV in r²SCAN with spin–orbit coupling.", "Within 0.3 eV of their top, the valence bands have maxima at the zone-boundary point k = (0, 0.5, 0) (one valley), at the zone-boundary point k = (0, 0.5, 0) (one valley, 0.05 eV lower), at a point near k = (0, 0.5, 0.29) (2 valleys, in one spin–orbit branch, 0.10 eV lower), at the zone-boundary point k = (0, 0.5, 0.5) (one valley, in one spin–orbit branch, 0.12 eV lower) and further off at other points. Here k is in the reciprocal axes of the conventional cell. Valleys with a barrier of under 15 meV between them count as one. Where the coupling parts the spins, a valley that is named for a point may lie beside it.", "The highest power factor is sought among the dopings of 10¹⁷ to 10²¹ per cm³ that give the coefficient the carriers' own sign, and leave the Fermi level within 0.5 eV of the gap. At 300, 600 and 900 K it is still rising at one of those limits."]}, "run_times": {"this_property": ["r²SCAN+SOC single point with band energies, 7 runs (16 atoms, 48 k-points): from 15 s (bands at 8 k-points) to 62 s (bands at 106 k-points) on 16 vCPUs (AMD EPYC), summing to 3.5 min.", "Gaussian-process model of a hybrid's correction to the bands, 4 runs: 2 to 5 s each on 4 vCPUs (AMD EPYC), summing to 14 s.", "HSE06+SOC single point with band energies, 4 runs (16 atoms, 3×3×3 k-mesh, light settings): from 1.9 min (bands at 9 k-points) to 3.0 min (bands at 12 k-points) on 16 vCPUs (AMD EPYC), summing to 10 min.", "BoltzTraP2, band interpolation and Boltzmann transport (16 atoms, 32 bands, 241 irreducible k-points): 13 s on 4 vCPUs (AMD EPYC).", "BoltzTraP2, band interpolation and search for valleys (16 atoms, 32 bands, 241 irreducible k-points): 4 s on 4 vCPUs (AMD EPYC).", "Together these used 3.7 vCPU-hours."]}}